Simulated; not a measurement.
{"material": "amorphous Zr₀.₉Ta₀.₁O₂.₀₅ on GaN", "family": "amorphous insulators on GaN and silicon carbide", "design": {"channel": "GaN", "host": "Zr", "guest": "Ta", "share": 0.1, "nitrogen": 0}, "what": "one cell of amorphous Zr₀.₉Ta₀.₁O₂.₀₅", "formula": "Ta4Zr31O72", "method": "Quenched from the melt with the learned potential PET-MAD, which also gave the vibrations, and relaxed with its cell in r²SCAN (our DFT code). The gap with vibrations is from one snapshot, so its difference from the gap at rest is noisy. A gap is at Γ. It passes over one filled level for every 20 anions, and up to as many empty ones that are spread over fewer than ten atoms. The optical permittivity is from r²SCAN in VASP.", "check_against_measurements": {"summary": "Barriers for holes were compared with 18 photoemission values from three groups, mostly of simple oxides on GaN. A change of insulator within one group's values was 0.63 eV off, against 1.03 eV for predicting no change, but among the metal oxides alone it was hardly better than predicting no change. Barriers for electrons failed the same check (1.6 eV off, no better than no change), and oxynitrides, the interface's own dipole and the other properties are unchecked.", "properties": {"barrier for holes": {"bar": "missed, with an error in a change of 0.63 eV, where 0.5 was allowed and predicting no change gives 1.03", "least_change_taken_as_resolved": "0.65 eV"}}, "failed": {"barrier for electrons": "an error in a change of 1.63 eV, against a bar of 0.50 and 1.60 for predicting no change"}}, "known_limit": "Against 12 measured cases on GaN and SiC, ten of this method's conduction edges were within about 0.8 eV, as often high as low. MgO's was about 3 eV too low, and that of an oxide of Al and Ti 1.5 eV too high. So a change in the barrier for electrons between insulators was no better than predicting none.", "caveats": ["By our own rule, a cell is partly crystallised if its cations' strongest Bragg peak is over half a perfect crystal's. Glassy ones have 0.15 to 0.4 of it, and some lie between.", "The hybrid's gaps of these glasses can miss those of real films by about 2 eV either way. Silica's is 9.9 eV against a measured 8.9 (Afanas'ev and Stesmans, 2000), and MgO's barriers on GaN are 2.3 eV for holes and 0.1 for electrons, against a measured 1.2 and 2.8 (Supardan and colleagues, 2019)."], "quench_ps": 13.8, "partly_crystallised": false, "density_g_cm3": 5.141, "optical_permittivity_zz": 4.107, "gap_ev": {"r2scan": 3.865, "hse06": 4.931, "dielectric_dependent_pbe0": 5.636, "dielectric_dependent_pbe0_with_vibrations": 5.341}, "cations": {"Ta": {"anions_around": 6.0, "median_bond_angstrom": 1.994}, "Zr": {"anions_around": 6.355, "median_bond_angstrom": 2.115}}, "largest_force_left_ev_angstrom": 0.065, "structure_from_learned_potential": {"lattice_angstrom": [[11.512, 0.0, 0.0], [0.0, 11.512, 0.0], [0.0, 0.0, 11.512]], "sites_fractional": [["Zr", 0.1146, 0.1438, 0.6247], ["O", 0.0256, 0.012, 0.5438], ["O", 0.5593, 0.5157, 0.5453], ["Zr", 0.3043, 0.5167, 0.5716], ["O", 0.5778, 0.0274, 0.8995], ["O", 0.0152, 0.4647, 0.3299], ["O", 0.9365, 0.4001, 0.7518], ["O", 0.7876, 0.4795, 0.937], ["O", 0.8355, 0.6034, 0.4318], ["O", 0.6545, 0.3104, 0.854], ["O", 0.3019, 0.0732, 0.3442], ["O", 0.8962, 0.8429, 0.5412], ["O", 0.8672, 0.3269, 0.1492], ["O", 0.4591, 0.8549, 0.3998], ["Zr", 0.3738, 0.0126, 0.1774], ["Ta", 0.9683, 0.6305, 0.3377], ["Zr", 0.8154, 0.7927, 0.1547], ["O", 0.365, 0.423, 0.2102], ["Zr", 0.3068, 0.6244, 0.9787], ["Zr", 0.8613, 0.0008, 0.6266], ["O", 0.6912, 0.3519, 0.628], ["Zr", 0.7713, 0.7292, 0.5832], ["Zr", 0.5051, 0.7084, 0.7552], ["O", 0.6129, 0.5353, 0.3427], ["O", 0.2158, 0.1077, 0.1513], ["O", 0.6757, 0.7792, 0.4178], ["O", 0.9082, 0.9551, 0.8041], ["Zr", 0.5955, 0.0172, 0.6609], ["O", 0.274, 0.9563, 0.0001], ["O", 0.3988, 0.3634, 0.5939], ["O", 0.2755, 0.8628, 0.2171], ["O", 0.2838, 0.079, 0.6105], ["Zr", 0.5158, 0.1963, 0.9083], ["Zr", 0.8693, 0.558, 0.8034], ["O", 0.1887, 0.2869, 0.6994], ["Zr", 0.2649, 0.7163, 0.3569], ["O", 0.5914, 0.7259, 0.6066], ["O", 0.9486, 0.1636, 0.6949], ["O", 0.4693, 0.5989, 0.0412], ["Zr", 0.3491, 0.9771, 0.4775], ["Ta", 0.9341, 0.3195, 0.293], ["O", 0.3726, 0.7561, 0.8749], ["Ta", 0.2279, 0.1333, 0.9688], ["Zr", 0.5292, 0.6744, 0.4369], ["Zr", 0.6219, 0.9447, 0.3808], ["Zr", 0.8002, 0.2731, 0.7447], ["O", 0.1167, 0.2963, 0.2402], ["Zr", 0.7795, 0.8361, 0.8619], ["O", 0.9845, 0.8147, 0.0837], ["O", 0.3531, 0.1053, 0.8468], ["Zr", 0.5042, 0.5207, 0.2019], ["Zr", 0.1275, 0.4262, 0.8049], ["Zr", 0.6362, 0.0107, 0.0921], ["O", 0.1472, 0.1985, 0.4575], ["Zr", 0.1979, 0.4589, 0.2422], ["O", 0.7422, 0.1115, 0.711], ["O", 0.8614, 0.2255, 0.9143], ["O", 0.4284, 0.3314, 0.8226], ["O", 0.8122, 0.3462, 0.3954], ["O", 0.5113, 0.0399, 0.509], ["O", 0.0674, 0.0486, 0.0167], ["O", 0.414, 0.5651, 0.7092], ["O", 0.8609, 0.7242, 0.7453], ["O", 0.9642, 0.1628, 0.3211], ["O", 0.3942, 0.1543, 0.045], ["O", 0.2144, 0.8641, 0.4549], ["O", 0.5221, 0.164, 0.7172], ["O", 0.7274, 0.0117, 0.5074], ["O", 0.6093, 0.5612, 0.8123], ["Zr", 0.0379, 0.6395, 0.0528], ["O", 0.1598, 0.5134, 0.6579], ["O", 0.2481, 0.5255, 0.398], ["O", 0.4199, 0.6559, 0.286], ["O", 0.1714, 0.5203, 0.0794], ["O", 0.9095, 0.6168, 0.1767], ["O", 0.9206, 0.7944, 0.3097], ["O", 0.261, 0.5084, 0.8703], ["O", 0.7865, 0.5567, 0.6331], ["O", 0.6302, 0.4464, 0.0914], ["O", 0.6735, 0.6927, 0.141], ["O", 0.0246, 0.5635, 0.8895], ["O", 0.7264, 0.9327, 0.2323], ["O", 0.7237, 0.8854, 0.6939], ["O", 0.8236, 0.6934, 0.963], ["O", 0.4736, 0.8986, 0.7266], ["Zr", 0.542, 0.4302, 0.7137], ["Zr", 0.975, 0.0932, 0.8777], ["O", 0.1788, 0.7427, 0.0209], ["O", 0.3602, 0.6774, 0.5113], ["O", 0.0726, 0.7, 0.4482], ["O", 0.166, 0.2777, 0.9389], ["Zr", 0.7187, 0.4679, 0.4886], ["O", 0.4886, 0.9167, 0.0687], ["Zr", 0.0331, 0.8742, 0.4298], ["Zr", 0.7456, 0.3281, 0.021], ["Zr", 0.6581, 0.6058, 0.9912], ["Ta", 0.1354, 0.1383, 0.3052], ["O", 0.5353, 0.0439, 0.2468], ["O", 0.1347, 0.0889, 0.8106], ["O", 0.775, 0.9214, 0.0205], ["O", 0.6149, 0.7676, 0.8881], ["Zr", 0.3593, 0.2255, 0.6909], ["O", 0.6401, 0.1863, 0.0543], ["O", 0.0784, 0.9766, 0.2831], ["Zr", 0.1353, 0.9019, 0.1101], ["Zr", 0.4225, 0.9285, 0.8995], ["O", 0.1308, 0.6515, 0.2452]]}, "structure_after_r2scan": {"lattice_angstrom": [[11.549, 0.159, -0.096], [0.159, 11.562, 0.144], [-0.096, 0.144, 11.383]], "sites_fractional": [["Zr", 0.1136, 0.1423, 0.6256], ["O", 0.0244, 0.0122, 0.545], ["O", 0.5624, 0.5218, 0.548], ["Zr", 0.3005, 0.5246, 0.5742], ["O", 0.5756, 0.0256, 0.8954], ["O", 0.0232, 0.4657, 0.3305], ["O", 0.9352, 0.3974, 0.756], ["O", 0.7845, 0.4762, 0.9389], ["O", 0.8434, 0.6039, 0.4365], ["O", 0.6507, 0.3123, 0.8515], ["O", 0.3005, 0.0642, 0.3484], ["O", 0.8975, 0.8441, 0.5429], ["O", 0.8665, 0.3358, 0.1511], ["O", 0.4606, 0.8568, 0.3957], ["Zr", 0.3739, 0.0079, 0.1798], ["Ta", 0.9745, 0.6311, 0.3429], ["Zr", 0.8145, 0.7894, 0.156], ["O", 0.3711, 0.4197, 0.2201], ["Zr", 0.3049, 0.6241, 0.9736], ["Zr", 0.8607, 0.0015, 0.6256], ["O", 0.6916, 0.3533, 0.6261], ["Zr", 0.7726, 0.7309, 0.5824], ["Zr", 0.5028, 0.7099, 0.7521], ["O", 0.6179, 0.5363, 0.3441], ["O", 0.219, 0.1085, 0.1504], ["O", 0.677, 0.7777, 0.4164], ["O", 0.9074, 0.9516, 0.806], ["Zr", 0.5953, 0.0213, 0.6604], ["O", 0.2741, 0.9551, 0.9993], ["O", 0.3958, 0.3714, 0.5904], ["O", 0.2752, 0.8571, 0.2167], ["O", 0.2842, 0.0817, 0.6109], ["Zr", 0.5136, 0.1965, 0.9053], ["Zr", 0.8676, 0.5559, 0.8071], ["O", 0.1847, 0.2854, 0.696], ["Zr", 0.2644, 0.7197, 0.3534], ["O", 0.5927, 0.7301, 0.6067], ["O", 0.9466, 0.1623, 0.6953], ["O", 0.4673, 0.5983, 0.0419], ["Zr", 0.3505, 0.9688, 0.4895], ["Ta", 0.9407, 0.3227, 0.2936], ["O", 0.3711, 0.7589, 0.8709], ["Ta", 0.2285, 0.1314, 0.9667], ["Zr", 0.5299, 0.6767, 0.4369], ["Zr", 0.6215, 0.9454, 0.3797], ["Zr", 0.8004, 0.2721, 0.7451], ["O", 0.1211, 0.2961, 0.2405], ["Zr", 0.7789, 0.8341, 0.8614], ["O", 0.9829, 0.8148, 0.0819], ["O", 0.352, 0.1073, 0.8436], ["Zr", 0.505, 0.5186, 0.2049], ["Zr", 0.1254, 0.4246, 0.8053], ["Zr", 0.6331, 0.0088, 0.0896], ["O", 0.1441, 0.1967, 0.4563], ["Zr", 0.2033, 0.457, 0.2455], ["O", 0.7413, 0.1132, 0.7094], ["O", 0.8581, 0.2195, 0.9178], ["O", 0.4239, 0.3316, 0.8196], ["O", 0.8261, 0.3494, 0.4036], ["O", 0.5099, 0.039, 0.5061], ["O", 0.0682, 0.0479, 0.0198], ["O", 0.4121, 0.5676, 0.7117], ["O", 0.8611, 0.7228, 0.747], ["O", 0.9668, 0.163, 0.3129], ["O", 0.3957, 0.1478, 0.0438], ["O", 0.2146, 0.8652, 0.456], ["O", 0.5205, 0.1688, 0.713], ["O", 0.727, 0.0152, 0.5038], ["O", 0.6054, 0.562, 0.8141], ["Zr", 0.0377, 0.6413, 0.0542], ["O", 0.1554, 0.5142, 0.6573], ["O", 0.25, 0.5302, 0.399], ["O", 0.4199, 0.6539, 0.2872], ["O", 0.1773, 0.5223, 0.0825], ["O", 0.9117, 0.6192, 0.18], ["O", 0.9219, 0.7948, 0.3114], ["O", 0.2584, 0.5073, 0.8699], ["O", 0.7837, 0.5587, 0.6366], ["O", 0.6297, 0.4447, 0.0942], ["O", 0.6735, 0.6926, 0.1408], ["O", 0.0238, 0.5589, 0.8932], ["O", 0.7244, 0.9297, 0.2318], ["O", 0.7232, 0.8877, 0.6924], ["O", 0.823, 0.6886, 0.9651], ["O", 0.4686, 0.9034, 0.7194], ["Zr", 0.5421, 0.432, 0.7141], ["Zr", 0.9724, 0.0884, 0.8786], ["O", 0.1758, 0.7429, 0.0132], ["O", 0.3613, 0.6832, 0.5111], ["O", 0.0797, 0.701, 0.4508], ["O", 0.1659, 0.2774, 0.9363], ["Zr", 0.7241, 0.4702, 0.4885], ["O", 0.4884, 0.9138, 0.0695], ["Zr", 0.0335, 0.8757, 0.4314], ["Zr", 0.7424, 0.3258, 0.0229], ["Zr", 0.6572, 0.6051, 0.993], ["Ta", 0.1374, 0.1348, 0.3035], ["O", 0.5339, 0.0452, 0.2437], ["O", 0.1335, 0.0854, 0.8126], ["O", 0.7716, 0.9176, 0.0192], ["O", 0.613, 0.7685, 0.8858], ["Zr", 0.3569, 0.2306, 0.6843], ["O", 0.6394, 0.184, 0.0514], ["O", 0.0798, 0.9751, 0.2806], ["Zr", 0.1344, 0.8969, 0.1072], ["Zr", 0.4218, 0.9276, 0.8971], ["O", 0.1294, 0.6562, 0.2419]]}, "run_times": ["r²SCAN and HSE06 on the channel's crystal in our DFT code (4 atoms): 11 s on 16 vCPUs (Intel Xeon).", "melt, quench and vibrations of the glass with PET-MAD, 6 runs (107 atoms): 2,308 to 2,404 s each on 4 vCPUs (AMD EPYC).", "r²SCAN relaxation of the glass in our DFT code, 6 runs (107 atoms): 113 to 614 s each on 16 vCPUs (AMD EPYC, Intel Xeon).", "levels of the glass in our DFT code, once with HSE06 and twice with dielectric-dependent PBE0, 6 runs (107 atoms): 336 to 632 s each on 16 vCPUs (AMD EPYC, Intel Xeon).", "melt and quench of the insulator on the channel with PET-MAD, 10 runs (284 atoms): 1,248 to 1,558 s each on 16 vCPUs (AMD EPYC, Intel Xeon).", "r²SCAN relaxation of the stack in our DFT code, 10 runs (374 atoms): 373 to 942 s each on 16 vCPUs (AMD EPYC, Intel Xeon)."]}